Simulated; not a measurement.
{"formula": "TiCoPdGa", "space_group": "F-43m", "property": "magnetocrystalline anisotropy and orbital moments", "method": {"name": "r²SCAN with spin–orbit coupling, in the projected form, by second variation, summed by tetrahedra", "program": "dft", "known_error": "On 20 ferromagnetic metals in our tests, given their measured structures and orders, it had the measured easy direction for 16 and the anisotropy constant within a factor of two for 10, but another order can reverse its sign. r²SCAN has no unique form for spins that can tilt. On 60 random magnets with small cells, in the DFT code but with smearing, older PAW data and coarser k-meshes, the spin–orbit part in its multicollinear form, which we trust less, differed from the projected form's by a median of 21%, and had the other sign for 6. In the projected form, second variation came within 10% of self-consistent runs for 56 of the 58 of those that had both."}, "notes": ["These values belong to the calculated collinear order, which may well not be the real one, and another order would have others.", "The anisotropy is for 0 K, and includes the dipolar energy. We haven't tested the orbital moments against measurements.", "The remaining notes are on the crystal's structure and ground state.", "r²SCAN puts the magnetic metals Cr, Fe and Co too low in energy beside many of their compounds, so one that has been made can seem unstable, most of all where that element is among its competing phases."], "caution": "Some of these results are doubtful; see the notes after them.", "values": {"anisotropy_constant_MJ_per_m3": -0.028, "anisotropy_energy_meV_per_magnetic_atom": -0.0097, "easy_plane_at_right_angles_to": "a", "direction_is_clear_of_the_k_point_error": false, "orbital_moments_μB": {"spins along a": {"Co": 0.051, "Pd": 0.007}, "spins along b": {"Co": 0.052, "Pd": 0.0}}}, "structure": {"cell": {"a": 6.053}, "sites": [["Ti", "4a", 0, 0, 0], ["Co", "4c", 0.25, 0.25, 0.25], ["Pd", "4d", 0.75, 0.75, 0.75], ["Ga", "4b", 0.5, 0.5, 0.5]], "relaxed_in": "r²SCAN", "starting_structure": "a calculated one from the Alexandria database"}, "ground_state": {"method": "r²SCAN", "program": "dft", "energy_above_hull_meV_per_atom": 37, "magnetic_order": "antiferromagnetic"}, "notes_on_the_results": {"notes": ["In the calculated order, spins are opposed in 2/3 of the Co–Co pairs at 4.28 Å and in none at 6.04 Å. The real crystal's pattern can be another.", "Spin–orbit coupling is added to the collinear state by second variation. In r²SCAN the spin moments within atomic spheres are Co ±1.67 μB.", "The spins come out lying in the plane at right angles to a. Along a they cost 0.0097 meV per magnetic atom more, so K = −0.0281 MJ/m³, to within about 0.0176 from the k-points and how they are summed. K is too near its error, so which direction is easier isn't settled.", "In meV per magnetic atom, the energy along b less that along a is made of −0.0026 from spin–orbit coupling in second variation with smearing, +0.0008 from removing the smearing and −0.0080 from the dipolar fields between the atoms (without a sample's shape). Half the change in each element's spin–orbit energy is Ti −0.0040, Co −0.0216, Pd +0.0172, Ga +0.0059. That splits what two elements cause together equally between them, and would add up to the first part if second order were exact.", "Orbital moments are means over a site's atoms, projected on orthogonalised (Löwdin) atomic orbitals, in second variation, and positive where parallel to the atom's spin.", "The elements' parts nearly cancel, so second variation may be far off a self-consistent result.", "The dipolar part is summed over the spin density of the run without spin–orbit coupling. It leaves out each atom's field on itself, taking an atom to be all the points that lie nearest to it.", "In its projected form, r²SCAN sees the spin density only along the direction that is being tested, so a tilt of the spins away from that direction has no exchange field.", "The finest k-mesh has 3,456 points. The directions' energies are summed on it by tetrahedra, which have no smearing but converge more slowly with the k-mesh. The density, the spin and orbital moments and the elements' shares have a Gaussian smearing of 0.1 eV. The PAW data and the cutoff, of 561 eV, are the defaults of the DFT code.", "The remaining notes are on the crystal's structure and ground state.", "The crystal's relaxation moved far from the starting structure.", "The crystal's relaxation began in space group I-4m2 with 4 atoms in the primitive cell, and ended within 0.03 Å of the higher symmetry of space group F-43m.", "Only some starts reach its moments, and DFT often gives such a metal moments that the real one lacks, so this one's may not be real.", "In its magnetic order, a distortion strains the crystal by up to 0.3%, which is averaged out in the structure that is given."]}, "run_times": {"this_property": ["r²SCAN single point (8 atoms, 432 k-points, spin-polarised): 90 s on 4 vCPUs (Intel Xeon).", "NumPy and SciPy, dipolar sum over the spin density: 8 s on 4 vCPUs (Intel Xeon).", "r²SCAN single point with force-theorem magnetic anisotropy, continued from the converged state (8 atoms, 432 k-points, 3,456-point k-mesh for the non-self-consistent bands, spin-polarised): 11 min on 4 vCPUs (Intel Xeon).", "Together these used 49 vCPU-minutes."]}}